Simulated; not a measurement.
{"formula": "Rb2PaOs3O12", "space_group": "C2", "property": "band gap", "method": {"name": "HSE06, without phonons or spin–orbit coupling", "program": "dft", "known_error": "In our one test on a magnet of a 4d or 5d metal HSE06's gap was about 2 eV wider than the measured one, and in 44 magnetic insulators of 3d metals it missed by 0.7 eV on average."}, "notes": ["Whether the gap is direct is judged in the zone of the magnetic cell, which is twice as large as the crystal's primitive cell and folds its bands.", "Spin–orbit coupling, which is left out, may narrow this gap, as it does those of UO₃'s forms by 0.4 to 1.0 eV (Wei et al., 2025).", "Without it, HSE06's gaps for four of those are 0.3 to 1.3 eV wider than the measured ones.", "HSE06 with spin–orbit coupling isn't set up here for magnets.", "An atomic sphere holds only a third to three quarters of a 4d or 5d ion's spin.", "The remaining notes are on the crystal's structure and ground state.", "Few compounds of Pa have been made, so a missing competing phase is likelier than usual.", "Without a U, r²SCAN can turn an insulating oxide or halide with moments into a metal.", "The magnetic orders were compared without spin–orbit coupling, which is strong on Os, and can change which is lowest.", "r²SCAN can give a metal moments that are too large, or that the real one lacks, and can choose the wrong order."], "caution": "Some of these results are doubtful; see the notes after them.", "structure": {"cell": {"a": 12.458, "b": 7.231, "c": 7.52, "beta": 123.75}, "sites": [["Rb", "4c", 0.1127, 0, 0.8518], ["Pa", "2a", 0, 0.4912, 0], ["Os", "2b", 0, 0.4865, 0.5], ["Os", "4c", 0.249, 0.2391, 0.4996], ["O", "4c", 0.0781, 0.489, 0.8032], ["O", "4c", 0.1112, 0.2881, 0.5324], ["O", "4c", 0.1166, 0.6704, 0.5322], ["O", "4c", 0.1349, 0.2749, 0.1947], ["O", "4c", 0.1354, 0.705, 0.1949], ["O", "4c", 0.1982, 0.9875, 0.4683]], "relaxed_in": "r²SCAN", "starting_structure": "a calculated one from the Alexandria database"}, "values": {"band_gap_eV": 0.63, "gap_type": "indirect", "least_direct_gap_eV": 0.66, "band_gap_with_spin_orbit_eV": null, "sizes_of_the_largest_moments_within_atomic_spheres_μB": {"Os": 1.03, "O": 0.14}}, "ground_state": {"method": "r²SCAN", "program": "dft", "energy_above_hull_meV_per_atom": 28, "band_gap_eV": 0.0, "band_gap_with_spin_orbit_eV": 0.0, "magnetic_order": "antiferromagnetic"}, "notes_on_the_results": {"notes": ["HSE06 can hold up moments and open a false gap in a compound of a 4d or 5d metal that is really a metal, as many ruthenates and molybdates are.", "The structure was relaxed as a metal's, since r²SCAN leaves it no gap.", "The remaining notes are on the crystal's structure and ground state.", "The crystal's relaxation began in space group R-3m with 18 atoms in the primitive cell, and didn't keep that symmetry.", "Against the structure on which the magnetic orders were first compared, the lowest one's relaxation shifts atoms by up to 0.10 Å."]}, "run_times": {"this_property": ["HSE06 single point with band energies, 3 runs (36 atoms, 24 k-points, spin-polarised): from 27 min (bands at 9 k-points) to 59 min (bands at 5 k-points) on 32 vCPUs (Intel Xeon), summing to 2.2 h.", "PBEsol+U single point, 7 runs (36 atoms, 4 k-points, spin-polarised): 47 s to 1.7 min each on 4 vCPUs (Intel Xeon), summing to 7.2 min.", "PBEsol+U search for the lowest filling of the orbitals (36 atoms, 4 k-points, spin-polarised, light settings): 8.1 min on 4 vCPUs (Intel Xeon).", "Together these used 71 vCPU-hours."]}}